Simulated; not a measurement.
{"formula": "Sr2PdAu4Sn3", "space_group": "P-4m2", "property": "Bader charges", "method": {"name": "r²SCAN, with Bader's analysis of the density", "program": "our DFT code", "known_error": "In our tests on over 100 crystals, our DFT code's and VASP's mean charges of an element differed by 0.01 e in the median, and by about 0.3 e at most, in perchlorates, where our DFT code's match a calculation with all the electrons."}, "notes": ["Sites are numbered by element in the order of the structure's list, and are given only where an element's atoms differ by 0.05 e or more.", "A Bader charge is not an oxidation state: in a salt it's usually smaller, and in an alloy it also counts how the atoms share the space.", "Our own script averages the atoms' charges, and gives any maximum of the density on a bond between two like atoms of a non-metal or metalloid to those atoms.", "Electrons between the atoms, as in an electride, count as an atom's unless the density has a maximum there.", "The values leave out spin–orbit coupling."], "structure": {"cell": {"a": 4.585, "c": 11.426}, "sites": [["Sr", "2g", 0, 0.5, 0.243], ["Pd", "1a", 0, 0, 0], ["Au", "1c", 0.5, 0.5, 0.5], ["Au", "1d", 0, 0, 0.5], ["Au", "2g", 0, 0.5, 0.8653], ["Sn", "1b", 0.5, 0.5, 0], ["Sn", "2g", 0, 0.5, 0.6321]], "relaxed_in": "r²SCAN", "starting_structure": "a calculated one from the Alexandria database"}, "values": {"mean_charges_e": {"Sr": 1.46, "Pd": -0.34, "Au": -0.91, "Sn": 0.35}, "charges_of_unlike_sites_e": {"Au1": -0.82, "Au2": -0.82, "Au3": -0.99}, "mean_basin_volumes_Å3": {"Sr": 19.9, "Pd": 22.0, "Au": 27.1, "Sn": 23.4}}, "ground_state": {"method": "r²SCAN", "program": "our DFT code", "energy_above_hull_meV_per_atom": 62, "magnetic_order": "none"}, "repeats": [{"of": "Bader's analysis", "report": ["The program critic2 divided VASP's r²SCAN density of our DFT code's structure among the atoms by Bader's method.", "Bader charges, in e, as each element's mean: Sr +1.45, Pd −0.34, Au −0.91 and Sn +0.36.", "Where an element's atoms differ, their charges by site are: Au1 −0.82, Au2 −0.83 and Au3 −1.00."]}], "run_times": {"this_property": ["Our DFT code, r²SCAN single point with Bader charges (10 atoms, 384 k-points): 54 s on 4 vCPUs (Intel Xeon)."]}}